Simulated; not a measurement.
{"formula": "C10H14CuN2O6Se", "space_group": "P-1", "property": "electric field gradients and quadrupole couplings", "method": {"name": "r²SCAN+rVV10", "program": "dft", "known_error": "In our tests on 74 crystals, none a known magnet or with a U, 83 quadrupole couplings lay typically 10% from the measured ones, but small ones can be far off, and in four salts with nearly degenerate d orbitals Fe's Mössbauer splittings were mostly 1.6 to 3 times too large."}, "notes": ["The gradients are for atoms at rest. Vzz is the tensor's principal value of largest size. A coupling is the size of eQVzz/h, for the isotope's tabulated quadrupole moment Q (Stone, IAEA, INDC(NDS)-0833, 2021). A site's number counts its element's sites in the structure's order.", "The gradients are those of the magnetic state, whose order, uneven filling of the orbitals or slight distortion can give a site a gradient or an asymmetry that the structure's symmetry forbids. Where it makes a site's atoms differ, the largest is given. An NQR line leaves out the hyperfine field of that order, which would split it.", "Our tests had no ²H, and no ¹⁴N in a molecule. Where water or a CH₃, NH₃ or NH₄ group turns, a measured coupling is an average, and can be far smaller.", "The remaining notes are on the crystal's structure and ground state.", "r²SCAN binds monovalent Cu in oxides too weakly against divalent Cu and the metal, by about 0.1 eV for each Cu atom in our test against measurement. So it makes Cu₂O unstable against CuO and Cu, though the real one is stable.", "Without a U, the gap in r²SCAN+rVV10 of a compound with moments on an open d shell can be several times too narrow.", "r²SCAN+rVV10 can choose the wrong magnetic order, or give one to a crystal that really has none."], "caution": "Some of these results are doubtful; see the notes after them.", "structure": {"cell": {"a": 7.731, "b": 8.586, "c": 10.277, "alpha": 72.36, "beta": 88.59, "gamma": 76.33}, "sites": [["N", "2i", 0.0507, 0.1885, 0.0615], ["N", "2i", 0.2884, 0.9116, 0.1712], ["H", "2i", 0.0383, 0.5882, 0.3246], ["H", "2i", 0.1406, 0.6207, 0.9045], ["H", "2i", 0.1866, 0.1387, 0.7591], ["H", "2i", 0.2054, 0.4627, 0.1548], ["H", "2i", 0.3027, 0.0042, 0.5573], ["H", "2i", 0.3398, 0.2673, 0.3283], ["H", "2i", 0.3323, 0.4525, 0.4813], ["H", "2i", 0.3608, 0.9061, 0.848], ["H", "2i", 0.3819, 0.1562, 0.5564], ["H", "2i", 0.3875, 0.4415, 0.7709], ["H", "2i", 0.4127, 0.7386, 0.3477], ["H", "2i", 0.4469, 0.0995, 0.3127], ["H", "2i", 0.4168, 0.3523, 0.0305], ["H", "2i", 0.5189, 0.3713, 0.4346], ["Cu", "2i", 0.1232, 0.0659, 0.2578], ["C", "2i", 0.0139, 0.6519, 0.2158], ["C", "2i", 0.0719, 0.6665, 0.9838], ["C", "2i", 0.1074, 0.5818, 0.1221], ["C", "2i", 0.1111, 0.1953, 0.8307], ["C", "2i", 0.1413, 0.1188, 0.9711], ["C", "2i", 0.273, 0.9604, 0.0334], ["C", "2i", 0.3767, 0.8661, 0.9585], ["C", "2i", 0.4074, 0.7707, 0.2374], ["C", "2i", 0.4829, 0.3291, 0.8305], ["C", "2i", 0.5006, 0.7199, 0.0279], ["O", "2i", 0.0832, 0.7931, 0.6916], ["O", "2i", 0.1933, 0.927, 0.4463], ["O", "2i", 0.2645, 0.5983, 0.5609], ["O", "2i", 0.3442, 0.1944, 0.2705], ["O", "2i", 0.3629, 0.0491, 0.6158], ["O", "2i", 0.3943, 0.3613, 0.4445], ["Se", "2i", 0.0927, 0.7682, 0.5329]], "relaxed_in": "r²SCAN+rVV10", "starting_structure": "a measured one from the Crystallography Open Database"}, "values": {"sites": {"N1": {"Vzz_1e21_V_per_m2": -5.85, "asymmetry": 0.05, "isotope": "14N", "quadrupole_coupling_size_MHz": 2.89, "highest_NQR_line_MHz": 2.2}, "N2": {"Vzz_1e21_V_per_m2": -5.94, "asymmetry": 0.09, "isotope": "14N", "quadrupole_coupling_size_MHz": 2.94, "highest_NQR_line_MHz": 2.27}, "H1": {"Vzz_1e21_V_per_m2": 2.85, "asymmetry": 0.04, "isotope": "2H", "quadrupole_coupling_size_MHz": 0.197, "highest_NQR_line_MHz": 0.15}, "H2": {"Vzz_1e21_V_per_m2": 2.75, "asymmetry": 0.05, "isotope": "2H", "quadrupole_coupling_size_MHz": 0.19, "highest_NQR_line_MHz": 0.145}, "H3": {"Vzz_1e21_V_per_m2": 2.58, "asymmetry": 0.08, "isotope": "2H", "quadrupole_coupling_size_MHz": 0.178, "highest_NQR_line_MHz": 0.137}, "H4": {"Vzz_1e21_V_per_m2": 2.8, "asymmetry": 0.07, "isotope": "2H", "quadrupole_coupling_size_MHz": 0.193, "highest_NQR_line_MHz": 0.149}, "H5": {"Vzz_1e21_V_per_m2": 3.37, "asymmetry": 0.12, "isotope": "2H", "quadrupole_coupling_size_MHz": 0.233, "highest_NQR_line_MHz": 0.182}, "H6": {"Vzz_1e21_V_per_m2": 3.4, "asymmetry": 0.13, "isotope": "2H", "quadrupole_coupling_size_MHz": 0.235, "highest_NQR_line_MHz": 0.184}, "H7": {"Vzz_1e21_V_per_m2": 3.06, "asymmetry": 0.13, "isotope": "2H", "quadrupole_coupling_size_MHz": 0.211, "highest_NQR_line_MHz": 0.166}, "H8": {"Vzz_1e21_V_per_m2": 2.75, "asymmetry": 0.07, "isotope": "2H", "quadrupole_coupling_size_MHz": 0.19, "highest_NQR_line_MHz": 0.146}, "H9": {"Vzz_1e21_V_per_m2": 3.44, "asymmetry": 0.13, "isotope": "2H", "quadrupole_coupling_size_MHz": 0.238, "highest_NQR_line_MHz": 0.186}, "H10": {"Vzz_1e21_V_per_m2": 2.69, "asymmetry": 0.05, "isotope": "2H", "quadrupole_coupling_size_MHz": 0.186, "highest_NQR_line_MHz": 0.142}, "H11": {"Vzz_1e21_V_per_m2": 2.76, "asymmetry": 0.06, "isotope": "2H", "quadrupole_coupling_size_MHz": 0.191, "highest_NQR_line_MHz": 0.146}, "H12": {"Vzz_1e21_V_per_m2": 3.04, "asymmetry": 0.14, "isotope": "2H", "quadrupole_coupling_size_MHz": 0.21, "highest_NQR_line_MHz": 0.165}, "H13": {"Vzz_1e21_V_per_m2": 2.88, "asymmetry": 0.03, "isotope": "2H", "quadrupole_coupling_size_MHz": 0.199, "highest_NQR_line_MHz": 0.151}, "H14": {"Vzz_1e21_V_per_m2": 3.14, "asymmetry": 0.13, "isotope": "2H", "quadrupole_coupling_size_MHz": 0.217, "highest_NQR_line_MHz": 0.17}, "Cu": {"Vzz_1e21_V_per_m2": -10.7, "asymmetry": 0.01, "Vzz_axis": "at 81° to its shortest bond (to O)", "isotope": "63Cu", "quadrupole_coupling_size_MHz": 56.7, "highest_NQR_line_MHz": 28.3}, "C1": {"Vzz_1e21_V_per_m2": 3.91, "asymmetry": 0.06}, "C2": {"Vzz_1e21_V_per_m2": 3.27, "asymmetry": 0.87}, "C3": {"Vzz_1e21_V_per_m2": 3.17, "asymmetry": 0.09}, "C4": {"Vzz_1e21_V_per_m2": 3.27, "asymmetry": 0.28}, "C5": {"Vzz_1e21_V_per_m2": -2.29, "asymmetry": 1.0}, "C6": {"Vzz_1e21_V_per_m2": -2.28, "asymmetry": 0.98}, "C7": {"Vzz_1e21_V_per_m2": 3.27, "asymmetry": 0.22}, "C8": {"Vzz_1e21_V_per_m2": 3.36, "asymmetry": 0.9}, "C9": {"Vzz_1e21_V_per_m2": 3.41, "asymmetry": 0.16}, "C10": {"Vzz_1e21_V_per_m2": 3.9, "asymmetry": 0.06}, "O1": {"Vzz_1e21_V_per_m2": 13.6, "asymmetry": 0.4, "isotope": "17O", "quadrupole_coupling_size_MHz": 8.4, "highest_NQR_line_MHz": 2.45}, "O2": {"Vzz_1e21_V_per_m2": 13.1, "asymmetry": 0.59, "isotope": "17O", "quadrupole_coupling_size_MHz": 8.11, "highest_NQR_line_MHz": 2.3}, "O3": {"Vzz_1e21_V_per_m2": 14.0, "asymmetry": 0.03, "isotope": "17O", "quadrupole_coupling_size_MHz": 8.65, "highest_NQR_line_MHz": 2.59}, "O4": {"Vzz_1e21_V_per_m2": -12.4, "asymmetry": 0.79, "isotope": "17O", "quadrupole_coupling_size_MHz": 7.65, "highest_NQR_line_MHz": 2.1}, "O5": {"Vzz_1e21_V_per_m2": -12.9, "asymmetry": 0.83, "isotope": "17O", "quadrupole_coupling_size_MHz": 7.98, "highest_NQR_line_MHz": 2.17}, "O6": {"Vzz_1e21_V_per_m2": -12.4, "asymmetry": 0.81, "isotope": "17O", "quadrupole_coupling_size_MHz": 7.65, "highest_NQR_line_MHz": 2.09}, "Se": {"Vzz_1e21_V_per_m2": -33.8, "asymmetry": 0.12}}}, "ground_state": {"method": "r²SCAN+rVV10", "program": "dft", "energy_above_hull_meV_per_atom": 225, "magnetic_order": "antiferromagnetic"}, "notes_on_the_results": {"notes": ["By Löwdin's projections, Cu's d orbitals hold 9.29 electrons, and dxy + dx²−y² − (dxz + dyz)/2 − dz² is −0.56, with z along the axis of Vzz. These counts move charge from anions to cations, so they compare only between sites with like neighbours, and to about 0.03 electron. A positive imbalance makes Vzz more positive, but uneven p orbitals, which aren't counted, often outweigh it.", "Where the asymmetry is near 1, Vzz's sign and axis say little.", "The remaining notes are on the crystal's structure and ground state.", "Its volume ends 7% smaller than in the measured structure from which it began. The calculation leaves out thermal and zero-point expansion."]}, "run_times": {"this_property": ["r²SCAN+rVV10 single point with electric field gradients (68 atoms, 72 k-points, spin-polarised): 2.4 min on 16 vCPUs (AMD EPYC).", "r²SCAN+rVV10 single point (68 atoms, 72 k-points, spin-polarised): 6.6 min on 16 vCPUs (Intel Xeon).", "Together these used 2.4 vCPU-hours."]}}